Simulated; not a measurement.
{"material": "R-3c InF₃(01-12) on P4₂/mnm MnF₂(101)", "family": "junctions of semiconductors and insulators", "design": {"substrate": "MnF2", "film": "InF3", "fit": 1}, "method": "One abrupt interface between two stoichiometric slabs in vacuum, at 0 K, with the film strained to the substrate. Indices are on the axes of each space group's standard setting. Each crystal was relaxed beforehand in r²SCAN+rVV10 in VASP. The learned potential PET-MAD ranked its faces and endings, and with D3 chose the arrangement, and but for magnetic metals and some other magnets set the film's thinning and inner displacements and each slab's far face, which DFT holds as they are. r²SCAN+rVV10 in our DFT code (PAW, 480 eV, dipole correction) relaxed up to 6 Å on each side of the interface, and the same atoms of each slab alone, for up to three pairs of endings. The values are those of the pair with the highest work of separation less the cost of its two cuts, which is the potential's less what the bare slabs gain in DFT. That pair's bare film is then compared, by its shape, with a table, made once beforehand, of the substrates that this library's calculations relaxed for the same cut of its face. Here the most like of them lies clearly above the lowest in a cell that tiles this one, of those with no more paired anions. So the film is also started from that lowest slab, strained to fit, and relaxed and run in the same way as the search's. It ends 0.06 J/m² lower, so the work of separation, the film's bare levels and the dipole are that film's. The field that carries the film's band edges to the interface in the joined cell is still fitted with the search's own film. Band edges are those of the unstrained bulk crystals in HSE06, plus any spin–orbit shift, lined up by the atoms' potentials in each slab's middle, and followed to the interface along any field there. The spin–orbit shifts of InF₃ are from r²SCAN in VASP.", "check_against_measurements": {"summary": "The valence offsets were compared with published measurements on 103 pairs, whatever face was measured, and the conduction offsets on 40, many of them derived from measured gaps. They were 0.91 and 0.93 eV off (root mean square). Half of the valence offsets were within 0.38 eV, but 19 missed by over 1 eV, and the worst by 3.9 eV. Sorted afterwards, those with a face that is said to be made neutral by a partly filled plane, or with a warning of a field, did no better than predicting no change, and those with a gap of over 6 eV were about 1.2 eV off. The work and the dipole are unchecked. About a fifth of the library was added after this comparison: most of its magnets, ordered alloys and semimetals, every crystal of over 24 atoms, and those with Pr, Nd or a noble gas.", "properties": {"valence offset": {"bar": "missed, with a mean error in a change of 0.92 eV, against a bar of 0.35 and 1.76 for predicting no change", "least_change_taken_as_resolved": "0.95 eV"}, "conduction offset": {"bar": "missed, with a mean error in a change of 0.70 eV, against a bar of 0.35 and 1.42 for predicting no change", "least_change_taken_as_resolved": "0.95 eV"}}}, "known_limit": "Our DFT code often warns that a k-mesh, which is shifted off Γ, lacks the crystal's symmetry. For 107 bulk crystals with that warning, the HSE06 gaps were within 0.1 eV of VASP's. Its effect on the slabs is untested.", "warnings": ["HSE06 can miss a magnet's gap by over 1 eV. It makes those of iron(III)'s and chromium(III)'s oxides too wide, and those of manganese(II)'s compounds too narrow.", "Nothing tests how far the two crystals would react in time, or whether this interface could be grown. Other faces, endings or oxygen contents can give very different values."], "caution": "Some of these results are doubtful; see the notes after them.", "substrate": {"formula": "MnF2", "space_group": "P4_2/mnm", "lattice_lengths_A": [4.835, 4.835, 3.29], "face": "(101)", "cells_in_the_ending": 1, "outer_planes_before_relaxing": "F₂, Mn₂ at 0.8 Å, F₂ at 1.7 Å, F₂ at 2.7 Å", "on_the_relaxed_bare_face": "each element's outermost atom lies at a depth of 0.0 Å for F and 0.8 Å for Mn", "space_group_note": "The group is that without the spins. The cell was relaxed in a magnetic order of lower symmetry.", "hse06_gap_eV": 4.81, "r2scan_rvv10_gap_without_spin_orbit_coupling_eV": 2.88, "spin_orbit_coupling_included": false, "bare_ionisation_energy_eV": 7.09, "bare_electron_affinity_eV": 2.28}, "film": {"formula": "InF3", "space_group": "R-3c", "lattice_lengths_A": [5.083, 5.083, 14.821], "face": "(01-12)", "cells_in_the_ending": 1, "outer_planes_before_relaxing": "F, F₂ at 1.3 Å, In₂ at 1.9 Å, F₂ at 2.5 Å (the cut goes through a plane of F₂, and leaves it partly filled, with F)", "on_the_relaxed_bare_face": "each element's outermost atom lies at a depth of 0.0 Å for F and 1.3 Å for In", "note": "The lattice lengths are the unstrained crystal's, and the bare levels the strained film's.", "hse06_gap_eV": 6.44, "r2scan_rvv10_gap_without_spin_orbit_coupling_eV": 5.04, "spin_orbit_coupling_included": true, "bare_ionisation_energy_eV": 10.56, "bare_electron_affinity_eV": 4.13}, "fit": "1 cell of InF₃(01-12) on 1 of MnF₂(101), with [2-1-10] along [010], in 28.3 Å² and 82 atoms; the film is strained by +1.8% and −4.9% in the plane and +0.3% along its normal", "values": {"valence_offset_eV": -3.03, "conduction_offset_eV": -1.4, "work_of_separation_J_per_m2": null, "shortest_distance_across_A": 2.02, "interface_dipole_eV": 0.44, "alignment": "staggered (type II), with the lower conduction edge in InF₃ and the higher valence edge in MnF₂"}, "standard_errors": {}, "definitions": {"valence_offset_eV": "The film's valence edge less the substrate's.", "conduction_offset_eV": "The film's conduction edge less the substrate's.", "work_of_separation_J_per_m2": "The energy to part the interface into two relaxed slabs, with the film still strained.", "shortest_distance_across_A": "The shortest distance between an atom of the substrate and one of the film.", "interface_dipole_eV": "How far joining raises the film's levels against the substrate's, from where a common vacuum level puts them."}, "search": ["MnF₂ ends, before relaxing and in one cell of its face, in F₂, Mn₂ at 0.8 Å, F₂ at 1.7 Å, F₂ at 2.7 Å", "InF₃ ends, before relaxing and in one cell of its face, in F, F₂ at 1.3 Å, In₂ at 1.9 Å, F₂ at 2.5 Å (the cut goes through a plane of F₂, and leaves it partly filled, with F)", "the potential has no spin, and was given Zn in place of Mn", "in the search, magnetic MnF₂ kept its bulk's structure throughout"], "other_endings": [], "bonding": "shortest distance across 2.02 Å (F–Mn, the film's atom first); contacts within 1.17 times their covalent radii and 0.7 Å of both atoms' shortest: F–Mn 7.1 per nm² at 2.02–2.18 Å, In–F 7.1 per nm² at 2.23–2.24 Å", "magnetism": ["bulk MnF₂ is antiferromagnetic, with 4.6 µB on Mn, which came lowest from 7 collinear starts in VASP's r²SCAN before it was relaxed, by 15 meV for each magnetic atom; longer and non-collinear orders weren't tried, and the real crystal's may differ", "in our DFT code's spheres, which differ from VASP's, its magnetic atoms nearest the interface have 4.1 to 4.2 µB on Mn, against 4.1 µB on Mn at the bare face; inside the slab they have 4.2 µB on Mn", "MnF₂'s cells are counted as magnetic ones, and its slab's moments needn't cancel", "with spins started as in the bulk, the joined cell has 0.0 µB, and its parts 0.0"], "moments_of_the_structures_atoms_bohr_magnetons": [0.0, -0.0, 4.17, -4.17, -0.03, 0.03, -0.03, 0.03, 4.2, -4.2, -0.03, 0.03, -0.03, 0.03, 4.2, -4.2, -0.03, 0.03, -0.03, 0.03, 4.2, -4.2, -0.03, 0.03, -0.03, 0.03, 4.2, -4.2, -0.03, 0.03, -0.03, 0.03, 4.18, -4.2, -0.03, 0.03, -0.03, 0.03, 4.23, -4.13, -0.0, -0.0, 0.0, -0.0, 0.0, 0.0, 0.0, -0.0, -0.0, -0.0, -0.0, -0.0, -0.0, 0.0, 0.0, -0.0, -0.0, -0.0, -0.0, -0.0, -0.0, 0.0, 0.0, -0.0, -0.0, -0.0, -0.0, 0.0, 0.0, 0.0, 0.0, -0.0, 0.0, 0.0, -0.0, -0.0, 0.0, 0.0, -0.0, -0.0, 0.02, -0.03], "structure": {"cell_A": [[4.835, 0.0, 0.0], [0.0, 5.848, 0.0], [0.0, 0.0, 50.4]], "symbols": "F F Mn Mn F F F F Mn Mn F F F F Mn Mn F F F F Mn Mn F F F F Mn Mn F F F F Mn Mn F F F F Mn Mn F F F F F In In F F F F F F In In F F F F F F In In F F F F F F In In F F F F F F In In F F F", "substrate_atoms": 42, "positions_from_the_learned_potential_A": [[1.47, 4.04, 6.63], [0.95, 1.11, 6.63], [4.84, 5.25, 7.46], [2.42, 2.33, 7.46], [3.37, 0.62, 8.28], [3.89, 3.55, 8.28], [1.47, 2.19, 9.35], [0.95, 5.11, 9.35], [4.84, 3.4, 10.18], [2.42, 0.48, 10.18], [3.37, 4.62, 11.0], [3.89, 1.69, 11.0], [1.47, 0.34, 12.07], [0.95, 3.26, 12.07], [0.0, 1.55, 12.9], [2.42, 4.48, 12.9], [3.37, 2.77, 13.72], [3.89, 5.69, 13.72], [1.47, 4.34, 14.79], [0.95, 1.41, 14.79], [0.0, 5.55, 15.62], [2.42, 2.63, 15.62], [3.37, 0.92, 16.44], [3.89, 3.84, 16.44], [1.47, 2.49, 17.51], [0.95, 5.41, 17.51], [0.0, 3.7, 18.34], [2.42, 0.78, 18.34], [3.37, 4.92, 19.16], [3.89, 1.99, 19.16], [1.47, 0.64, 20.23], [0.95, 3.56, 20.23], [0.0, 1.85, 21.06], [2.42, 4.77, 21.06], [3.37, 3.07, 21.88], [3.89, 0.14, 21.88], [1.47, 4.63, 22.95], [0.95, 1.71, 22.95], [0.0, 0.0, 23.78], [2.42, 2.92, 23.78], [3.37, 1.22, 24.6], [3.89, 4.14, 24.6], [1.85, 4.86, 43.77], [4.44, 3.74, 42.54], [3.68, 0.88, 42.64], [2.77, 4.9, 42.05], [0.31, 1.99, 41.79], [1.2, 0.24, 41.25], [2.04, 3.0, 41.4], [4.33, 2.27, 39.94], [3.49, 5.16, 40.08], [2.01, 1.41, 38.72], [1.16, 4.34, 38.73], [0.38, 2.52, 38.1], [2.8, 5.44, 38.1], [3.59, 3.63, 37.47], [4.43, 0.7, 37.47], [2.01, 5.76, 36.2], [1.18, 2.83, 36.2], [4.43, 4.97, 34.93], [3.58, 2.04, 34.93], [2.8, 0.23, 34.3], [0.38, 3.15, 34.31], [1.17, 1.34, 33.68], [2.01, 4.26, 33.68], [4.43, 3.47, 32.41], [3.59, 0.55, 32.41], [2.02, 2.68, 31.13], [1.17, 5.6, 31.13], [0.4, 3.8, 30.49], [2.83, 0.86, 30.54], [3.52, 4.83, 29.96], [4.44, 1.98, 29.89], [2.0, 0.99, 28.69], [0.84, 4.21, 28.44], [3.55, 5.52, 26.94], [2.9, 3.04, 27.1], [2.18, 1.17, 26.64], [4.76, 3.85, 26.62], [0.23, 1.82, 27.12], [1.04, 5.54, 25.58], [1.27, 2.81, 25.27]], "relaxed_positions_A": [[1.47, 4.04, 6.63], [0.95, 1.11, 6.63], [4.84, 5.25, 7.46], [2.42, 2.33, 7.46], [3.37, 0.62, 8.28], [3.89, 3.55, 8.28], [1.47, 2.19, 9.35], [0.95, 5.11, 9.35], [4.84, 3.4, 10.18], [2.42, 0.48, 10.18], [3.37, 4.62, 11.0], [3.89, 1.69, 11.0], [1.47, 0.34, 12.07], [0.95, 3.26, 12.07], [0.0, 1.55, 12.9], [2.42, 4.48, 12.9], [3.37, 2.77, 13.72], [3.89, 5.69, 13.72], [1.47, 4.34, 14.79], [0.95, 1.41, 14.79], [0.0, 5.55, 15.62], [2.42, 2.63, 15.62], [3.37, 0.92, 16.44], [3.89, 3.84, 16.44], [1.47, 2.49, 17.51], [0.95, 5.41, 17.51], [0.0, 3.7, 18.34], [2.42, 0.78, 18.34], [3.37, 4.92, 19.16], [3.89, 1.99, 19.16], [1.45, 0.63, 20.2], [0.97, 3.55, 20.22], [0.0, 1.84, 21.05], [2.4, 4.81, 21.06], [3.39, 3.1, 21.84], [3.82, 0.19, 21.96], [1.42, 4.65, 22.92], [1.0, 1.61, 22.88], [-0.03, 0.03, 23.85], [2.45, 2.93, 23.68], [3.3, 1.27, 24.76], [3.86, 4.17, 24.63], [1.87, 4.85, 43.82], [4.46, 3.74, 42.59], [3.7, 0.88, 42.69], [2.78, 4.9, 42.1], [0.32, 1.98, 41.84], [1.21, 0.24, 41.3], [2.05, 3.0, 41.45], [4.34, 2.26, 39.99], [3.5, 5.16, 40.13], [2.02, 1.41, 38.77], [1.17, 4.33, 38.78], [0.39, 2.51, 38.15], [2.81, 5.44, 38.15], [3.6, 3.62, 37.52], [4.44, 0.7, 37.52], [2.02, 5.75, 36.25], [1.19, 2.83, 36.25], [4.45, 4.96, 34.98], [3.6, 2.04, 34.98], [2.81, 0.23, 34.36], [0.4, 3.15, 34.36], [1.18, 1.34, 33.73], [2.03, 4.26, 33.73], [4.44, 3.47, 32.46], [3.61, 0.54, 32.46], [2.03, 2.68, 31.18], [1.18, 5.6, 31.18], [0.41, 3.79, 30.54], [2.84, 0.85, 30.59], [3.52, 4.82, 30.02], [4.45, 1.97, 29.95], [2.03, 0.98, 28.74], [0.82, 4.19, 28.5], [3.58, 5.52, 26.98], [2.88, 3.05, 27.09], [2.2, 1.16, 26.69], [4.77, 3.83, 26.65], [0.25, 1.81, 27.19], [1.09, 5.49, 25.69], [1.18, 2.78, 25.24]], "largest_force_eV_per_A": 0.067}, "notes_on_the_results": {"warnings": ["InF₃'s bare levels, and so the dipole, are those of its partly filled plane, and may be far from a real surface's. So may the line-up, where the crystals hardly bond.", "The joined cell has rearranged, moving an atom of F in InF₃ by 2.6 Å, and another search could end elsewhere.", "Alone, the slab of InF₃ has rearranged, moving an atom of F by 1.5 Å. Its bare levels are that slab's, and the work is measured against it.", "The calculated cell of InF₃ differs in shape from its measured one by over 5%, so the fit and the strains may not be the real crystal's.", "The joined cell is the search's own, and wasn't started again from the lower bare film, so it may not be the lowest. A lower one would have a higher work, and could have another line-up and dipole.", "The comparison with measurements had each search's own bare slabs and joined cell, so it doesn't test a work that is found this way."], "why_null": "Values of work_of_separation_J_per_m2 that aren't known to be sound are left out."}, "run_times": ["structure search with the learned potential PET-MAD and D3 (82 atoms): 203 s on 16 vCPUs (AMD EPYC).", "r²SCAN+rVV10 potentials and edges of a bulk crystal in our DFT code, 2 runs (6 to 8 atoms): 6 to 10 s each on 16 vCPUs (AMD EPYC).", "HSE06 band edges of a bulk crystal in our DFT code, 2 runs (6 to 8 atoms): 8 to 20 s each on 16 vCPUs (Intel Xeon).", "r²SCAN+rVV10 relaxation of a slab in our DFT code, 3 runs (40 to 82 atoms): 89 to 724 s each on 16 vCPUs (AMD EPYC, Intel Xeon).", "r²SCAN+rVV10 single point of a slab in our DFT code, 3 runs (40 to 82 atoms): 39 to 170 s each on 16 vCPUs (AMD EPYC, Intel Xeon).", "r²SCAN+rVV10 relaxation of the film that starts from the table's slab in our DFT code (40 atoms): 90 s on 16 vCPUs (Intel Xeon).", "r²SCAN+rVV10 single point of the film that starts from the table's slab in our DFT code (40 atoms): 33 s on 16 vCPUs (Intel Xeon).", "HSE06 band edges of MnF₂, at listed points and over the zone, in our DFT code (6 atoms): 16 s on 16 vCPUs (Intel Xeon).", "HSE06 band edges of InF₃, at listed points and over the zone, in our DFT code (8 atoms): 15 s on 16 vCPUs (Intel Xeon)."]}